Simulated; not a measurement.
{"formula": "Cm5Nb2O12", "space_group": "C2/m", "property": "relaxed structure and formation energy", "method": {"name": "r²SCAN", "program": "dft", "known_error": "On compounds of Pa to Cm in our tests, with or without rVV10, it missed over 50 measured formation enthalpies by 0.07 to 0.08 eV per atom and 147 volumes by 2.2% on average."}, "notes": ["DFT took every step of the relaxation. No distortion of lower symmetry was looked for, except any that an order of spins or orbitals brings, so the crystal may be unstable against one.", "The values with spin–orbit coupling rest on a further run, with no atom moved and the spins started along c. All the others leave it out. With Pa to Cm we haven't tested the coupling's effect on the formation energy against measurement, and it can differ much between functionals and between programs.", "The hull is built from a list of measured and predicted phases of these elements, in the same method. Most of those were relaxed by a learned potential and then loosely by DFT, which in a few left the potential's cell as it was.", "In our tests the cohesive energies of 22 transition metals missed by 0.4 eV per atom on average, and a compound carries its elements' errors in proportion.", "In our tests the cohesive energies of Th to Cm missed by up to 1 eV per atom.", "The density takes Cm's mass number as 247.", "A label such as Cm1 counts that element's sites, in the structure's order.", "Our list of phases has no other structure of this formula, so none was compared.", "Nearly all the compounds of Cm from which the hull is built are copies of like elements' compounds, so a missing competing phase is likelier than usual.", "Curium has no stable isotope, so this crystal is radioactive.", "Its gap is called direct or indirect in the zone of the magnetic cell, which is twice as large as the crystal's primitive cell and folds its bands.", "r²SCAN can choose the wrong magnetic order, or give one to a crystal that really has none."], "caution": "Some of these results are doubtful; see the notes after them.", "values": {"formation_energy_eV_per_atom": -3.374, "energy_above_hull_meV_per_atom": 1, "cohesive_energy_eV_per_atom": 6.84, "band_gap_eV": 0.77, "gap_is_direct": false, "least_direct_gap_eV": 0.96, "density_g_per_cm3": 9.69, "volume_Å3_per_atom": 14.55, "magnetic_order": "antiferromagnetic", "kind_of_order_is_decided_in_this_method": false, "net_moment_μB_per_formula_unit": 0.0, "formation_energy_with_spin_orbit_eV_per_atom": -3.355, "band_gap_with_spin_orbit_eV": 0.76, "dimensions_of_bonding": 3, "is_polar": false, "nearest_neighbours_Å": {"Nb–O": 1.96, "Cm–O": 2.35}, "neighbours": {"Cm1": "6 O (2 at 2.36 and 4 at 2.40 Å) [CmO₆ octahedron, angles 78 to 102°]", "Cm2 and Cm3": "7 O at 2.35 to 2.52 Å", "Nb": "6 O (2 at 1.96, 2 at 2.02 and 2 at 2.11 Å) [NbO₆ octahedron, angles 82 to 94°]", "O1": "2 Nb at 2.02 Å (88° apart) and 1 Cm at 2.36 Å", "O2": "2 Nb at 2.11 Å (98° apart) and 2 Cm at 2.40 and 2.46 Å", "O3": "4 Cm at 2.35 to 2.40 Å", "O4": "1 Nb at 1.96 Å and 3 Cm (1 at 2.38, 1 at 2.49 and 1 at 2.52 Å)"}, "shortest_distances_of_other_pairs_Å": {"Nb–Nb": 2.82, "Cm–Nb": 3.47, "Cm–Cm": 3.57}, "lowest_mixture_of_other_formulas": [{"formula": "Cm3NbO7", "space_group": "Pnma", "share_of_atoms": 0.926, "formation_energy_eV_per_atom": -3.416, "structure_is_by_analogy": true}, {"formula": "CmNbO4", "space_group": "C2/c", "share_of_atoms": 0.063, "formation_energy_eV_per_atom": -3.325, "structure_is_by_analogy": true}, {"formula": "Nb", "share_of_atoms": 0.011}], "energy_above_that_mixture_meV_per_atom": 1}, "structure": {"cell": {"a": 12.667, "b": 6.014, "c": 7.61, "beta": 107.48}, "sites": [["Cm", "2a", 0, 0, 0], ["Cm", "4i", 0.3042, 0, 0.139], ["Cm", "4i", 0.3082, 0, 0.6713], ["Nb", "4h", 0, 0.2348, 0.5], ["O", "4i", -0.0003, 0, 0.3093], ["O", "4i", 0.499, 0, 0.6801], ["O", "8j", 0.1549, 0.2509, 0.0762], ["O", "8j", 0.1614, 0.2622, 0.5812]], "relaxed_in": "r²SCAN", "before_relaxation": {"source": "a guess, made by putting other elements into another crystal's structure, with its cell estimated from like compounds, by learned potentials and a fit to DFT's volumes", "space_group": "C2/m", "cell": {"a": 12.688, "b": 5.979, "c": 7.686, "beta": 107.63}, "sites": [["Cm", "2a", 0, 0, 0], ["Cm", "4i", 0.3044, 0, 0.1394], ["Cm", "4i", 0.3091, 0, 0.6716], ["Nb", "4h", 0, 0.2371, 0.5], ["O", "4i", 0.0004, 0, 0.3109], ["O", "4i", 0.4991, 0, 0.6828], ["O", "8j", 0.1551, 0.2503, 0.0764], ["O", "8j", 0.1615, 0.263, 0.5817]]}}, "notes_on_the_results": {"notes": ["Through its 6 O, Cm1 shares edges with 2 Cm, and corners with 8 Cm (Cm–O–Cm 123 to 124°) and 4 Nb. Through its 7 O, Cm2 shares edges with 7 Cm and 2 Nb, and corners with 3 Cm. Through its 7 O, Cm3 shares edges with 6 Cm and 2 Nb, and corners with 3 Cm and 2 Nb. Through its 6 O, Nb shares edges with 4 Cm and 2 Nb, and corners with 4 Cm.", "The formation energy is relative to antiferromagnetic distorted double hcp Cm, bcc Nb and O₂ molecules.", "The relaxed crystal is itself among the listed phases, one built by analogy with a form of Nd₅Nb₂O₁₂.", "The magnetic order is undecided, since the lowest states are too close to rank with confidence.", "The gap depends on the order: in r²SCAN and on the same k-points, another state, with a net moment of 6.0 μB per formula unit, has a gap that is 0.19 eV narrower.", "At its size, the gap in r²SCAN is typically 20 to 40% too narrow, by our tests, and can be under half the real one."]}, "run_times": {"relaxation_and_ground_state": ["r²SCAN single point (19 atoms, 36 k-points, spin-polarised): 1.7 min on 4 vCPUs (Intel Xeon).", "r²SCAN single point, 40 runs (spin-polarised): from 10 s (19 atoms, 72 k-points, light settings) to 5.0 min (38 atoms, 90 k-points) on 16 vCPUs, summing to 41 min.", "r²SCAN relaxation, 3 runs (spin-polarised): from 1.9 min (19 atoms, 72 k-points, 8 steps) to 16 min (38 atoms, 72 k-points, 6 steps) on 16 vCPUs, summing to 21 min.", "r²SCAN single point with band energies, 4 runs (38 atoms, spin-polarised): from 40 s (24 k-points, bands at 12 k-points) to 7.3 min (90 k-points, bands at 17 k-points) on 16 vCPUs, summing to 17 min.", "r²SCAN+SOC single point with band energies (38 atoms, 24 k-points, bands at 12 k-points): 8.4 min on 16 vCPUs (AMD EPYC).", "Together these used 24 vCPU-hours."]}}